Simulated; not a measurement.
{"formula": "C16H16N4O", "space_group": "P-1", "property": "band gap", "method": {"name": "HSE06, without phonons or spin–orbit coupling, but for the values that name the coupling", "program": "dft", "known_error": ""}, "notes": ["Coordinates of k are in the reciprocal axes of the conventional cell."], "values": {"band_gap_eV": 3.06, "gap_type": "indirect", "valence_top_at": "Γ", "conduction_bottom_at": "zone-boundary point k = (0, 0.5, 0.5)", "least_direct_gap_eV": 3.17, "least_direct_gap_at": "Γ", "band_gap_with_spin_orbit_eV": 3.06}, "structure": {"cell": {"a": 7.341, "b": 7.047, "c": 13.441, "alpha": 80.68, "beta": 81.97, "gamma": 86.29}, "sites": [["C", "2i", 0.0515, 0.2287, 0.0128], ["C", "2i", 0.0758, 0.2927, 0.6673], ["C", "2i", 0.1223, 0.7193, 0.0156], ["C", "2i", 0.14, 0.3823, 0.7399], ["C", "2i", 0.1327, 0.3544, 0.5649], ["C", "2i", 0.1814, 0.2556, 0.9216], ["C", "2i", 0.1994, 0.0938, 0.3258], ["C", "2i", 0.239, 0.0901, 0.1315], ["C", "2i", 0.2444, 0.5695, 0.1771], ["C", "2i", 0.2658, 0.5274, 0.7108], ["C", "2i", 0.2562, 0.5009, 0.535], ["C", "2i", 0.2858, 0.0471, 0.2329], ["C", "2i", 0.3085, 0.0098, 0.401], ["C", "2i", 0.3019, 0.7196, 0.9502], ["C", "2i", 0.3242, 0.5855, 0.6081], ["C", "2i", 0.4587, 0.9153, 0.3527], ["H", "2i", -0.0173, 0.1758, 0.691], ["H", "2i", 0.0713, 0.1774, 0.3358], ["H", "2i", 0.0795, 0.2878, 0.5084], ["H", "2i", 0.2111, 0.4198, 0.2032], ["H", "2i", 0.2548, 0.6412, 0.2419], ["H", "2i", 0.2823, 0.0157, 0.4815], ["H", "2i", 0.3142, 0.5953, 0.7682], ["H", "2i", 0.2853, 0.8027, 0.8761], ["H", "2i", 0.299, 0.5502, 0.455], ["H", "2i", 0.3436, 0.0499, 0.0714], ["H", "2i", 0.3505, 0.5726, 0.9403], ["H", "2i", 0.3763, 0.5777, 0.1287], ["H", "2i", 0.4213, 0.6993, 0.5857], ["H", "2i", 0.4074, 0.7824, 0.9829], ["H", "2i", 0.4271, 0.1674, 0.6171], ["H", "2i", 0.4694, 0.1225, 0.8021], ["O", "2i", 0.3529, 0.2281, 0.9066], ["N", "2i", 0.0772, 0.3271, 0.8442], ["N", "2i", 0.0831, 0.1741, 0.1121], ["N", "2i", 0.1075, 0.6669, 0.1171], ["N", "2i", 0.4444, 0.9402, 0.2519]], "relaxed_in": "r²SCAN+rVV10", "starting_structure": "a measured one from the Crystallography Open Database"}, "ground_state": {"method": "r²SCAN+rVV10", "program": "dft", "energy_above_hull_meV_per_atom": 218, "band_gap_eV": 2.34, "magnetic_order": "none"}, "notes_on_the_results": {"notes": ["Spin–orbit coupling doesn't change the gap in r²SCAN on this structure, and so is taken not to change HSE06's."]}, "run_times": {"this_property": ["HSE06 single point with band energies (74 atoms, 18 k-points, bands at 7 k-points): 61 s on 32 vCPUs (Intel Xeon).", "r²SCAN single point, 2 runs (74 atoms): 7 s (18 k-points) and 23 s (72 k-points) on 16 vCPUs (AMD EPYC).", "r²SCAN single point with band energies, 2 runs (74 atoms, 18 k-points): 21 s (bands at 51 k-points) and 32 s (bands at 95 k-points) on 16 vCPUs (AMD EPYC).", "r²SCAN+SOC single point with band energies (74 atoms, 18 k-points, with a search for the band edges over many further k-points): 30 s on 16 vCPUs (AMD EPYC).", "Together these used 63 vCPU-minutes.", "Of these, the runs added for a study of the band edges with spin–orbit coupling (methods run: r²SCAN, r²SCAN+SOC) used 30 vCPU-minutes.", "A calculation may also rest on runs that weren't added for it."]}}